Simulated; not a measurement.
{"formula": "CuGeF5", "space_group": "Immm", "property": "dielectric response", "method": {"name": "r²SCAN perturbation theory, at 0 K", "program": "dft", "known_error": "In our tests against measurements, in r²SCAN, electronic permittivities were typically 5% off (81 crystals)."}, "notes": ["The remaining notes are on the crystal's structure and ground state.", "r²SCAN puts Cu's and Ag's filled d levels too high, so such a compound's gap is typically 1 to 2 eV too narrow, and can close."], "caution": "Some of these results are doubtful; see the notes after them.", "values": {"static_permittivity": null, "electronic_permittivity": null, "ionic_permittivity": null, "refractive_index": null, "principal_refractive_indices": null, "birefringence": null, "reflectance_below_the_gap": null, "electronic_polarisability_Å3_per_formula_unit": null, "static_permittivity_tensor": null, "electronic_permittivity_tensor": null, "born_charges_e": null, "infrared_active_frequencies_cm-1": null, "permittivity_that_each_adds": null, "other_optical_frequencies_cm-1": null, "highest_polar_longitudinal_frequency_cm-1": null}, "structure": {"cell": {"a": 3.782, "b": 6.411, "c": 7.556}, "sites": [["Cu", "2a", 0, 0, 0], ["Ge", "2c", 0.5, 0.5, 0], ["F", "2d", 0.5, 0, 0.5], ["F", "4h", 0, 0.2775, 0.5], ["F", "4i", 0, 0, 0.264]], "relaxed_in": "r²SCAN", "starting_structure": "a calculated one from the Alexandria database"}, "ground_state": {"method": "r²SCAN", "program": "dft", "energy_above_hull_meV_per_atom": 90, "magnetic_order": "none"}, "notes_on_the_results": {"notes": ["The numbers that follow are only as calculated, and are too unsure to count as results. In r²SCAN the gap is only 0.06 eV, under our limit of 0.1 eV, below which the response to a field may not be converged.", "Electronic permittivity ε∞, with the ions held: 9.32 along a, 10.44 along b and 4.69 along c, with a mean of 8.15. Well below the gap and above the vibrations, the mean gives a refractive index of 2.855, and the birefringence is 1.067. The least direct gap is only 0.16 eV in r²SCAN, whose gaps are usually too narrow, so the electronic permittivity and the figures that grow with it may be too large. In our tests r²SCAN's ε∞ was 7% above measurement in GaAs, but 29% in Cu₂O, whose band edge has d states.", "Born charges in e, as means over directions: Cu +1.09, Ge +3.77 (principal values +3.52, +3.57 and +4.24), F1 −1.39 (principal values −2.74, −0.79 and −0.64), F2 −0.89 (principal values −1.19, −0.75 and −0.72), F3 −0.85 (principal values −1.34, −0.66 and −0.55).", "The static permittivity is too unsure to count as a result. A vibration at Γ is imaginary, at 48i cm⁻¹, so in r²SCAN the crystal would distort, unless zero-point motion or heat holds it. The ions' response holds only at a minimum. Moving the atoms along the vibration at 48i cm⁻¹ would lower the space group to C2/m. As calculated, the static permittivity would be 19.3 along a, 15.7 along b and 6.47 along c, with a mean of 13.8.", "Optical vibrations at Γ, without the longitudinal shift, run from 48i to 629 cm⁻¹, and number 18. The lowest optical vibration's kinetic energy is 100% F, and the highest one's 78% F and 22% Ge. With the field that a long polar wave brings, the highest frequency in any direction is 658 cm⁻¹.", "By site, the lowest vibration's kinetic energy is 54% F3 and 46% F2."]}, "run_times": {"this_property": ["r²SCAN DFPT Γ-point phonons, permittivity and Born charges with their ground state (7 atoms, 500 k-points, 10,976-point k-mesh for the density and further k-points of its own for the field's response): 2.8 min on 16 vCPUs (Intel Xeon)."]}}